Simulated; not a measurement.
{"formula": "CaTiN2", "space_group": "R-3m", "property": "electric field gradients and quadrupole couplings", "method": {"name": "r²SCAN", "program": "dft", "known_error": "In our tests on 74 crystals, 83 quadrupole couplings of various elements lay typically 10% from the measured ones, and within 25% four times in five, though small ones can be far off."}, "notes": ["The gradients are for atoms at rest. Vzz is the tensor's principal value of largest size. A coupling is the size of eQVzz/h, for the isotope's tabulated quadrupole moment Q (Stone, IAEA, INDC(NDS)-0833, 2021)."], "caution": "The crystal's structure or ground state is in some doubt; see the notes after the results.", "structure": {"cell": {"a": 3.124, "c": 16.346}, "sites": [["Ca", "3a", 0, 0, 0], ["Ti", "3b", 0, 0, 0.5], ["N", "6c", 0, 0, 0.235]], "relaxed_in": "r²SCAN", "starting_structure": "a calculated one from the Alexandria database"}, "values": {"sites": {"Ca": {"Vzz_1e21_V_per_m2": -3.6, "asymmetry": 0.0, "isotope": "43Ca", "quadrupole_coupling_size_MHz": 3.55, "highest_NQR_line_MHz": 0.76}, "Ti": {"Vzz_1e21_V_per_m2": 0.57, "asymmetry": 0.0, "isotope": "49Ti", "quadrupole_coupling_size_MHz": 3.41, "highest_NQR_line_MHz": 0.73}, "N": {"Vzz_1e21_V_per_m2": -0.2, "asymmetry": 0.0, "Vzz_axis": "along c", "isotope": "14N", "quadrupole_coupling_size_MHz": 0.1, "highest_NQR_line_MHz": 0.075}}}, "ground_state": {"method": "r²SCAN", "program": "dft", "energy_above_hull_meV_per_atom": 35, "magnetic_order": "none"}, "notes_on_the_results": {"notes": ["By Löwdin's projections, N's p orbital along the axis of Vzz holds 1.43 electrons, and the two across it 1.42 each on average. These counts move charge from anions to cations, so they compare only between sites with like neighbours, and to about 0.03 electron. In our tests an imbalance of under 0.2 electron followed the gradient poorly.", "The remaining notes are on the crystal's structure and ground state.", "The crystal lies 35 meV per atom above another structure of this formula, a measured one (COD 4002732) in space group Pmmn.", "In r²SCAN, a gap as narrow as this crystal's is often half the real one, or less."]}, "run_times": {"this_property": ["r²SCAN single point with electric field gradients (4 atoms, 864 k-points): 6 s on 4 vCPUs (Intel Xeon).", "r²SCAN single point (4 atoms, 864 k-points): 7 s on 4 vCPUs (Intel Xeon).", "Together these used 52 vCPU-seconds."]}}